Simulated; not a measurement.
{"material": "Ag(001) on SrO(001) (rock salt structure)", "family": "metal films on oxides and halides", "design": {"metal": "Ag(001)", "substrate": "SrO(001)"}, "interface": "Ag(001) on SrO(001) (rock salt structure)", "metal_structure": "fcc", "model": "A clean film on a clean face, at 0 K. It is strained to a common cell with at least six of its atoms to a layer, and never to a smaller one or a multiple of that, even where the two lattices match, so it usually meets the face at many different sites. The work of adhesion is the work to part them, or twice the metal's surface energy if that is less. The contact angle follows from it by the Young–Dupré equation.", "method": "r²SCAN+rVV10 with PAW at 450 eV, in the DFT code. The learned potential PET-MAD searched for the face's reconstruction and the film's placing, and DFT relaxed the lowest that it found, with the ceramic's lower half held and the film's outer layers rigid. There is no dipole correction. Each material's crystal and surface energy, and an insulator's band edges, were calculated once beforehand, and aren't among this design's timed runs.", "check_against_measurements": {"summary": "The work of adhesion was compared with published wetting, mostly read at second hand (Harding 1970, Ogino 1973, Li 1992, Gladkikh 2015, and others). Nearly all is of liquid drops, whose works were divided by 0.78, the median ratio of the liquids' measured tensions to the calculated surface energies. On 46 pairs, changes were 0.73 J/m² off, against 0.84 for predicting none, but changes of substrate alone were no better than predicting none, and Fe, Co and Ni on silica came out about 1 J/m² too low. So the least change is supported only for a change of metal. A single contact angle, fitted to all pairs, does better, at 0.60. Pairs that reacted in the laboratory were left out, though some are allowed here, such as Ti on MgO. The angle was not scored, and the height and the barrier are unchecked. Three pairs that were found later, on Y₂O₃ and BaTiO₃, were missed by 0.4 to 0.6 J/m², and leave those figures nearly as they are. Only 16 of the listed crystals were compared, so the rest are unchecked, as are films of Sb, Bi and compounds.", "properties": {"work of adhesion": {"bar": "missed, with an error in a change of 0.73 J/m² where at most 0.45 was allowed, and 73% of signs right where 80% were needed", "least_change_taken_as_resolved": "0.8 J/m²"}}, "failed": {"a work of adhesion's change between two substrates": "an error in a change of 0.68 J/m², against a bar of 0.45 and 0.60 for predicting no change"}}, "work_of_adhesion_J_per_m2": 0.72, "work_to_part_J_per_m2": 0.72, "work_to_part_before_sides_relax_J_per_m2": 0.85, "work_to_part_by_PET_MAD_J_per_m2": 0.38, "given_back_as_sides_relax_J_per_m2": {"film": 0.11, "ceramic": 0.03}, "contact_angle_degrees": 117, "metal_surface_energy_J_per_m2": 1.29, "ceramic_surface_energy_mean_of_both_faces_J_per_m2": 0.76, "first_layer_above_highest_ceramic_atom_angstrom": 2.75, "first_layer_to_nearest_ceramic_atom": {"Ag–O": {"least_angstrom": 2.46, "mean_angstrom": 3.2, "film_atoms": 8, "film_atoms_near_the_least": 2, "near_means_within_angstrom": 0.35}, "Ag–Sr": {"least_angstrom": 3.1, "mean_angstrom": 3.22, "film_atoms": 8, "film_atoms_near_the_least": 8, "near_means_within_angstrom": 0.35}}, "in_the_top_angstrom_of_a_cell_of_the_bare_face": "1 Sr and 1 O", "area_angstrom2": 66.1, "film_principal_strains": [-0.0029, -0.0029], "angle_as_laid_between_film_shortest_in_plane_bond_and_face_shortest_repeat_degrees": 18.4, "k_mesh": [3, 3, 1], "electron_barrier_with_HSE06_edges_eV": 2.35, "ceramic_HSE06_gap_on_its_mesh_eV": 4.79, "barrier_range_over_the_middle_atoms_eV": 0.32, "barrier_definition": "The bulk's HSE06 conduction edge, lined up on the electrostatic potential at the slab's middle atoms, less the slab's r²SCAN+rVV10 Fermi level. The range is the span of those atoms' line-ups. That span is between single sites of a thin, relaxed slab, and isn't the mean's error. In 173 test designs the innermost atoms alone moved the mean by at most about 0.25 eV.", "bulk_HSE06_and_r2SCAN_edges_seconds_on_16_CPUs": 6, "structure_relaxed_by_PET_MAD": {"cell_angstrom": [[3.635, 7.269, 0.0], [-7.269, 3.635, 0.0], [0.0, 0.0, 27.922]], "elements": ["O", "O", "O", "O", "O", "Sr", "Sr", "Sr", "Sr", "Sr", "O", "O", "O", "O", "O", "Sr", "Sr", "Sr", "Sr", "Sr", "O", "O", "O", "O", "O", "Sr", "Sr", "Sr", "Sr", "Sr", "O", "O", "O", "O", "O", "Sr", "Sr", "Sr", "Sr", "Sr", "Ag", "Ag", "Ag", "Ag", "Ag", "Ag", "Ag", "Ag", "Ag", "Ag", "Ag", "Ag", "Ag", "Ag", "Ag", "Ag", "Ag", "Ag", "Ag", "Ag", "Ag", "Ag", "Ag", "Ag", "Ag", "Ag", "Ag", "Ag", "Ag", "Ag", "Ag", "Ag"], "positions_angstrom": [[-1.817, 5.451, 5.555], [-1.817, 9.086, 5.555], [-5.452, 5.451, 5.555], [1.817, 5.451, 5.555], [-1.817, 1.817, 5.555], [-3.635, 3.634, 5.5], [-3.635, 7.269, 5.5], [-3.635, 10.904, 5.5], [-0.0, 3.634, 5.5], [-0.0, 7.269, 5.5], [-3.635, 3.635, 8.036], [-3.635, 7.27, 8.036], [0.0, 0.0, 8.036], [-0.0, 3.635, 8.036], [0.0, 7.27, 8.036], [-1.817, 5.452, 8.036], [-1.817, 9.087, 8.036], [-5.452, 5.452, 8.036], [1.817, 5.452, 8.036], [-1.817, 1.817, 8.036], [-1.802, 5.446, 10.658], [-1.816, 9.08, 10.651], [-5.452, 5.463, 10.656], [1.811, 5.447, 10.652], [-1.808, 1.816, 10.66], [-3.633, 3.63, 10.628], [-3.63, 7.27, 10.642], [0.003, 0.001, 10.637], [0.006, 3.63, 10.655], [-0.004, 7.266, 10.647], [-3.617, 3.626, 13.076], [-3.627, 7.29, 13.133], [-7.28, 3.648, 13.111], [0.038, 3.629, 13.228], [-0.014, 7.238, 13.162], [-1.823, 5.432, 13.236], [-1.821, 9.097, 13.242], [-5.42, 5.445, 13.237], [1.829, 5.465, 13.222], [-1.824, 1.802, 13.237], [-2.103, 11.9, 16.364], [-1.251, 9.217, 16.404], [-5.836, 13.678, 16.334], [-4.736, 10.954, 16.17], [-3.926, 8.138, 16.121], [0.612, 12.753, 16.326], [-7.527, 10.236, 16.04], [-3.193, 14.627, 15.911], [-1.244, 13.757, 18.279], [-0.293, 10.994, 18.383], [-4.777, 15.544, 18.24], [-3.941, 12.829, 18.277], [-3.094, 10.044, 18.328], [-2.112, 7.32, 18.293], [-6.634, 11.823, 18.303], [-5.773, 9.129, 18.14], [-2.118, 11.884, 20.385], [-1.21, 9.158, 20.385], [-5.753, 13.701, 20.385], [-4.844, 10.975, 20.385], [-3.936, 8.249, 20.385], [0.608, 12.792, 20.385], [-7.57, 10.066, 20.385], [-3.027, 14.61, 20.385], [-1.209, 13.701, 22.422], [-0.301, 10.975, 22.422], [-4.844, 15.518, 22.422], [-3.936, 12.792, 22.422], [-3.027, 10.066, 22.422], [-2.118, 7.34, 22.422], [-6.662, 11.884, 22.422], [-5.753, 9.158, 22.422]]}, "structure_relaxed_by_DFT": {"cell_angstrom": [[3.635, 7.269, 0.0], [-7.269, 3.635, 0.0], [0.0, 0.0, 27.922]], "elements": ["O", "O", "O", "O", "O", "Sr", "Sr", "Sr", "Sr", "Sr", "O", "O", "O", "O", "O", "Sr", "Sr", "Sr", "Sr", "Sr", "O", "O", "O", "O", "O", "Sr", "Sr", "Sr", "Sr", "Sr", "O", "O", "O", "O", "O", "Sr", "Sr", "Sr", "Sr", "Sr", "Ag", "Ag", "Ag", "Ag", "Ag", "Ag", "Ag", "Ag", "Ag", "Ag", "Ag", "Ag", "Ag", "Ag", "Ag", "Ag", "Ag", "Ag", "Ag", "Ag", "Ag", "Ag", "Ag", "Ag", "Ag", "Ag", "Ag", "Ag", "Ag", "Ag", "Ag", "Ag"], "positions_angstrom": [[-1.817, 5.451, 5.555], [-1.817, 9.086, 5.555], [-5.452, 5.451, 5.555], [1.817, 5.451, 5.555], [-1.817, 1.817, 5.555], [-3.635, 3.634, 5.5], [-3.635, 7.269, 5.5], [-3.635, 10.904, 5.5], [-0.0, 3.634, 5.5], [-0.0, 7.269, 5.5], [-3.635, 3.635, 8.036], [-3.635, 7.27, 8.036], [0.0, 0.0, 8.036], [0.0, 3.635, 8.036], [0.0, 7.27, 8.036], [-1.817, 5.452, 8.036], [-1.817, 9.087, 8.036], [-5.452, 5.452, 8.036], [1.817, 5.452, 8.036], [-1.817, 1.817, 8.036], [-1.808, 5.45, 10.649], [-1.825, 9.075, 10.642], [-5.465, 5.467, 10.643], [1.797, 5.448, 10.642], [-1.818, 1.814, 10.65], [-3.642, 3.63, 10.591], [-3.639, 7.271, 10.613], [-0.004, 0.002, 10.606], [-0.003, 3.63, 10.623], [-0.012, 7.268, 10.623], [-3.634, 3.623, 13.018], [-3.652, 7.298, 13.118], [-7.309, 3.653, 13.081], [0.028, 3.631, 13.242], [-0.04, 7.22, 13.187], [-1.852, 5.427, 13.174], [-1.841, 9.107, 13.181], [-5.428, 5.439, 13.179], [1.82, 5.47, 13.164], [-1.842, 1.806, 13.182], [-2.092, 11.915, 16.18], [-1.253, 9.22, 16.22], [-5.841, 13.68, 16.144], [-4.701, 10.959, 15.939], [-3.923, 8.119, 15.888], [0.625, 12.757, 16.125], [-7.49, 10.277, 15.747], [-3.223, 14.628, 15.671], [-1.252, 13.772, 18.024], [-0.296, 11.0, 18.135], [-4.77, 15.559, 17.978], [-3.948, 12.834, 18.023], [-3.105, 10.038, 18.072], [-2.108, 7.318, 18.03], [-6.63, 11.813, 18.04], [-5.781, 9.131, 17.839], [-2.127, 11.888, 20.07], [-1.218, 9.162, 20.07], [-5.761, 13.705, 20.07], [-4.853, 10.979, 20.07], [-3.944, 8.253, 20.07], [0.599, 12.797, 20.07], [-7.579, 10.07, 20.07], [-3.035, 14.614, 20.07], [-1.218, 13.705, 22.107], [-0.309, 10.979, 22.107], [-4.853, 15.523, 22.107], [-3.944, 12.797, 22.107], [-3.035, 10.071, 22.107], [-2.127, 7.344, 22.107], [-6.67, 11.888, 22.107], [-5.761, 9.162, 22.107]]}, "run_times": ["search of a film's placings with PET-MAD (72 atoms): 36 s on 16 vCPUs (AMD EPYC).", "r²SCAN+rVV10 relaxation of a slab, 5 runs (32 to 72 atoms): 36 to 241 s each on 16 vCPUs (AMD EPYC).", "r²SCAN+rVV10 levels of a slab (72 atoms): 44 s on 16 vCPUs (AMD EPYC)."]}